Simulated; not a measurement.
{"film": "TiSi2", "face": "C54-TiSi₂(131)", "precursor": "TiBr4", "co_reactants": ["SiH3N(CH3)2"], "about": "A calculated cycle of thermal atomic layer deposition (ALD), in growth on one face of the film itself, so it says nothing of nucleation on another material. Its values are calculated, and use a measurement only where they say so. The precursor and the process may never have been tried, and volatility wasn't calculated. * marks an adsorbed species, (g) a gas and (s) a solid. Formulas show which atoms are joined, and no multiple bonds.", "caveat": "In rev-vdW-DF2's tests of this slab with Cl, CO and an adatom, a finer k-mesh than the energies' moved an energy of adsorption by up to 0.01 eV (0.8%), a wider cell (where the site was the same) by 0.008 eV (0.5%), and more held layers by 0.01 eV (0.7%), where the percentages are of those energies' mean size. By rev-vdW-DF2's static energies this ending would take up more Si even at the film's Si-poor limit, so a lone fragment here binds to a face that would probably be partly covered. The film is taken to be this form of the crystal, though it may grow in another, or be amorphous.", "series": ["Thermal ALD on C54-TiSi₂(131) with SiH3N(CH3)2, in which the metal's precursor changes", "Thermal ALD on C54-TiSi₂(131) from TiBr4, in which the co-reactant changes", "Thermal ALD from TiBr4 and SiH3N(CH3)2, in which the film or its face changes"], "conditions": "TiBr4 at 10 Pa for 2 s, then SiH3N(CH3)2 at 100 Pa for 10 s, each followed by 5 s in vacuum.", "method": {"slab": "The slab was cut from the crystal at rev-vdW-DF2's lattice (a = 4.805, b = 8.267, c = 8.541 Å), and is 7.5 Å thick, with its lowest 50% of atoms held and Si and Ti outermost. In rev-vdW-DF2 its surface energy is 10% above that of the lowest face that was tried, (111), at chemical potentials midway between those of the film's equilibria with its two neighbouring solids.", "dft": "Plane-wave PAW DFT in our DFT code. Each adsorbed fragment and each step was calculated alone on a slab about 11 to 14 Å wide. Learned potentials proposed poses and paths, and rev-vdW-DF2 gave the structures and the adsorbates' harmonic vibrations. r²SCAN+rVV10, optB88-vdW and RPBE are single points on those. optB88-vdW is close kin to rev-vdW-DF2, so their agreement shows little. RPBE has no dispersion, and can leave a molecule unbound on those structures, which acts as a false barrier to its landing, so its kinetics means little for bulky precursors.", "network": "The steps were listed by rule: the loss of each ligand, the scissions of small fragments, chosen transfers of H and of ligands, and the ways to volatile products. A step outside that list may be faster. A metal complex or silane that any of our cycles doses is taken only in the pose in which it lands, even where a step makes it on the face. Some have a form that is lower by 0.2 to about 2 eV, so such a step can be far too slow. A larger ligand breaks down only by the one or two routes that a rough search with the learned potential PET-MAD found easiest, and takes H in one order. That choice matters: for one Ru precursor, adding other cycles' carbon fragments cut the growth 7 to 600 times, and the precursor's own deposition thousands of times.", "rates": "Harmonic transition-state theory, on the adsorbates' own modes less a saddle's lowest, with those under 50 cm⁻¹ raised to that, and ideal gases with their full entropy. There's no tunnelling, and equivalent paths count once. Diffusion and a molecule's landing in its adsorbed state are assumed to have no barrier. An atom joins or leaves a solid, with no barrier, as a bare adatom. On a flat face a lone one usually lies well above the solid, so the last ligand may leave more easily at a real step or island. A metal atom can also do so with one of the face's O, as at a kink, and in a further run with one halogen. Either can give etching, which may or may not be real. Where DFT's layers of a compound film's own elements, or of Al or Zn, gather into islands, atoms also pass straight between those and the solids, which can speed etching as well as growth, though a step's values are a lone adatom's. Other atoms first have to leave theirs.", "simulation": "Our own mean-field rate equations, with 15 sites a nm² and nothing fitted to measurements, ran from the clean face for up to 100 cycles. Residues can go on building up for thousands, so even a growth that isn't marked as still changing may later fall, or stop. By-products never return, one with a metal, Si or B but no C or H leaves no faster than its vapour pressure in that functional allows (where it isn't also a reactant, and the calculated solids and 100 Pa of O2 can make it up; RPBE's is often many powers of ten above the others', and can give false etching), and the face keeps its structure. In a cycle, residues stay on top and block the face, and a solid that their chemical potentials favour is only noted. The precursor was also run by itself, on the steps that all its cycles on this face share, and once more with its metal's carbides, nitrides, oxides and phosphides free to grow and one atomic layer of the film within reach. Any carbon of its own can also become graphite, with no barrier, in a third such run, and in no other. In those three its own O, and its N except on a nitride, are crowded as its other fragments are. No other solid has a surface of its own, so the model can miss the growth of an oxide that ends a real window. The cycles ended sooner only where they repeated exactly, or were very slow to integrate. Any others are marked as still changing if their deposit varied by over 5% plus 0.005 atoms a nm² in the last 30, unless they swing. A swing's mean can depend on the time steps. The metal and each calculated compound of the film's two elements can grow, with no barrier to nucleation or to mixing, though a bare metal atom reaches a compound only through its pure solid, and one atomic layer of the earlier film can react in each cycle, or in the whole of a reactant's run by itself. Many windows rest on that depth. Si or B that nothing takes up stays adsorbed, so its dose limits itself by assumption. Bare foreign adatoms that are under 1e-20 a site name no solid, unless the face also holds islands of them, or bare carbon chains.", "crowding": "A fragment's binding weakens as in DFT's layers of it, or of one with the same two or more atoms other than H, and steeply beyond the densest, which a small cell can make too sharp for a large ligand. Any other, and NH3, is raised by the layer's spreading pressure times its van der Waals footprint, and if it's volatile by at most its binding. Any attraction in DFT's layers is left out, unless single atoms gather into islands. A gas with a calculated vapour pressure counts as volatile above 1e-4 Pa, a sharp switch that can itself start or stop the growth. Only this cycle's own layers lend their curves, so another cycle on this face may crowd the same fragment differently. A molecule that may lie on top of the layer takes almost no room, so one that evaporates slowly can pile up past a layer. A metal complex's saddle is raised as its reactants are, and any other by the mean of its two sides. There are no hydrogen bonds between unlike species, so NH3 and H2O are hindered too much. In 5678 of our rev-vdW-DF2 calculations of a fragment or a saddle in a layer of another, made after this rule was chosen, the mean rise was 0.52 eV, and 0.80 eV by this rule, whose mean error was 0.50 eV (77% of the rises' mean size). 40% of those layers were of O, CO, Cl or F, and 75% on pure metals. A full layer can jam, since a step's products need their whole size in it, which can give a false lack of growth. Growth can be very sensitive to those sizes: making one residue 7% smaller cut one cycle's a hundredfold, and giving fragments that differ only in H their own sizes, in place of one, moved some onsets by over 200 K, in several functionals alike. The model also assumes that H crowds only H, that bare metal atoms crowd only each other, that a co-reactant's own O, N, halogen, Si, B, Al or Zn species crowd only each other (but for O beside a halide or oxide precursor), and that all the rest crowd each other. In DFT's layers those groups do crowd each other. The assumption stands in for a real layer's defects and for reactions on top of it, so the groups' amounts can add up to more than a real face holds. One further run has a single group. Where a layer was calculated in two cells, and its lone fragment binds more strongly in the wider one than in the narrower, that gain is left out, as is any smaller repulsion."}, "checks_against_measurements": ["This model missed our pass mark against published processes (70% of each outcome right, and temperatures within 50 K, better than guessing their median and 75% in order). So did an earlier version, whose cases guided its changes. It ran at its own doses, on flat faces, and is fitted to no case, but wasn't built blind to any. Growth counted, self-limited or not, at any temperature that the paper tried, unless one foreign solid stayed favoured. The figures are rev-vdW-DF2's. Its new cases are too few for a pass. Of 6 processes that grew the metal, it grew it in 3, but all of those are just old cases with one more dose. In 6 that grew an oxide or a nitride, it grew no metal, but nothing else either. For 7 precursors, its temperatures of decomposition were a mean 219 K from the published ones (42% of the absolute temperature; +162 K with its sign), or 120 K (23%; +40 K) if their carbon can become graphite, against 85 K for guessing their median. Many of the published ones are only upper bounds, and one is disputed. On the old cases, which are no test of the changes, it grew the metal in 19 of the 24 that did (RPBE in 4, and rev-vdW-DF2 in 2 if every adsorbate crowds every other), and wrongly in 3 of the 11 that didn't. It was off by 78 K (16%; +58 K) in 18 lowest reported temperatures of growth, against 47 K for guessing, and by 267 K (50%; +255 K) in 8 of decomposition, or 126 K (24%; +37 K) with graphite, against 86 K. Temperatures outside 50 to 650 °C count as those ends, and without graphite 9 of the 15 precursors didn't decompose below 650 °C. Most of the processes that grew the metal burn the ligands of Ru, Rh or Ir, and none confirms the model's growth from a chloride, or of a silicide or an aluminide.", "The model also missed our pass mark on published processes for Co, Cu, Ni, Pt, W and four nitrides, with no silicide or aluminide among them. They were listed beforehand, but the model was then changed after runs on closely related cycles, and a few weren't calculated. In rev-vdW-DF2 it grew the metal in 13 of 15 that did (7 if every adsorbate crowds every other, and 4 in RPBE), though two of those were only a Cu precursor's own decomposition. The count stayed at 13 until more of nitrogen's steps were added, which made it 14, but that came after these results had been seen, so the gain is no test. It grew the metal in just 2 of 12 more that had been set aside as poorer tests. It grew a conducting nitride in 2 of 10 that did, and only from 450 °C. Of 28 that gave an oxide, another nitride or nothing, it wrongly grew the conductor in 11 (4 with that crowding), and nothing in 14. With O₂ or O₃ as the only co-reactant, all 12 processes of Co, Cu, Ni and W really gave oxides, but it gave the metal in 7. It was off by a mean 122 K (23% of the absolute temperature; +89 K with its sign) in 11 lowest reported temperatures of growth, most of all on the nitrides, against 79 K for guessing their median. In 11 temperatures of decomposition, many only bounds and none on Cu or Ni, it was off by 264 K (51%; +264 K), or 135 K (26%; +84 K) with graphite, against 66 K. Those figures count as 650 °C the 2 that didn't grow below that, and the 7 that didn't decompose (1 with graphite).", "Against the tabulated enthalpies of 26 whole reactions of 12 precursors (halides, carbonyls and RuO₄), for each molecule of precursor, the mean absolute error was 1.57 eV (47% of the mean size) in rev-vdW-DF2, 1.59 (47%) in r²SCAN+rVV10, 1.94 (57%) in optB88-vdW and 1.76 (52%) in RPBE. Every one was too far uphill in every method, so the methods' spread doesn't show this error. VASP repeated three of them in all but RPBE, and was a further 0.05 to 0.36 eV uphill (2% to 13% of the error). In rev-vdW-DF2, 93 differences between them of over 0.3 eV (5.1 on average) were 15% off, and 95% had the right sign. So rev-vdW-DF2 missed our pass mark (0.5 eV and 15%). For 3 that burn two precursors' ligands, the mean absolute error was 5.53 eV (8.9% of the mean size) in rev-vdW-DF2, 4.46 (7.1%) in r²SCAN+rVV10, 5.67 (9.1%) in optB88-vdW and 4.88 (7.8%) in RPBE. So rev-vdW-DF2 missed our pass mark (the same).", "Against 15 barriers of small molecules on Ru, Rh, Ir and NiAl, derived from measurements (three are those of functionals that match molecular beams, one of them RPBE), the mean absolute error was 0.41 eV (46% of the mean size) in rev-vdW-DF2, 0.50 (55%) in r²SCAN+rVV10, 0.35 (39%) in optB88-vdW and 0.16 (18%) in RPBE. On average rev-vdW-DF2 put the 7 from the gas 0.56 eV (77%) too low, the 5 splittings on the surface 0.29 eV (31%) too low and the 3 recombinations 0.28 eV (22%) too high. In rev-vdW-DF2, 29 differences between them of over 0.2 eV (0.87 on average) were 58% off, and 86% had the right sign. So rev-vdW-DF2 missed our pass mark (0.2 eV and 25%, with differences under 50% off and 85% right in sign). RPBE met it. Trends between faces are barely tested. No measured case had a halogen, a precursor or a large ligand, or was on Mo or a silicide.", "Against 9 binding energies of H, O and small molecules on Ru, Rh and Ir, derived from measurements, the mean absolute error was 0.33 eV (29% of the mean size) in rev-vdW-DF2, 0.49 (43%) in r²SCAN+rVV10, 0.33 (29%) in optB88-vdW and 0.29 (25%) in RPBE. In rev-vdW-DF2, all of them were too strong. RPBE's error is mostly that of NH₃ and two alkanes, which it binds too weakly or not at all. In rev-vdW-DF2, 7 differences between them of over 0.2 eV (0.61 on average) were 25% off, and 100% had the right sign. So rev-vdW-DF2 missed our pass mark (0.2 eV and 25%, with differences under 50% off and 85% right in sign). Trends between faces are barely tested. No measured case had a halogen, a precursor or a large ligand, or was on Mo or a compound."], "this_network": {"fragments": 71, "steps": {"with a saddle": 104, "with no saddle on their lowest proposed path": 5, "with an estimated top": 4, "dropped, since a fragment of theirs falls apart by itself": 2}, "layers": 16}, "how_steps_are_given": "Each functional's list is the reaction energy and the barrier (electronic, in eV), and log10 of the rate constant per second at 200, 300 and 400 °C. All are for the bare face, and count from reactants that lie apart, so crowding changes them. A rate is the constant times each reactant's coverage, and a landing's is for one site at its dose's pressure. The bonds and the prefactor are rev-vdW-DF2's, and the prefactor goes with the electronic barrier at 300 °C. The lists of fastest steps rank only scissions, chosen transfers and desorption, and not additions or most other reverse steps, which may be faster.", "cycle": {"simulation": "rev-vdW-DF2's at 400 °C", "outcome": "no growth of TiSi2, with solid C favoured", "route": "A closed route for one unit of film, which doesn't run at any useful rate. It's pieced together from the commonest steps in any of that simulation's cycles, with a preference for taking up a co-reactant and for ordinary by-products.", "net": {"reaction": "TiBr4(g) + 4 SiH3N(CH3)2(g) → TiSi2(s) + 4 CH3NCH2(g) + 2 SiBr2(g) + 8 H2(g)", "electronic energy, and free energy at 200, 300 and 400 °C with each gas at 1 bar, in eV": {"rev-vdW-DF2": [8.31, 1.83, 0.7, -0.45], "r²SCAN+rVV10": [9.79, 3.31, 2.18, 1.03], "optB88-vdW": [8.81, 2.34, 1.2, 0.05], "RPBE": [7.68, 1.2, 0.07, -1.08]}, "agreement": "The functionals agree on the sign at 300 °C, where they differ by up to 2.11 eV, or 203% of its mean size.", "by_other_methods": {"about": "Enthalpy at 298 K, partly from measurement. The gases and the solid's free atoms are in each method, in Gaussians, with rev-vdW-DF2's vibrations. The atoms condense by their elements' measured enthalpies of sublimation (CRC Handbook, 2000), and a compound forms from its elements in rev-vdW-DF2. It has no spin–orbit coupling, whose lowering of a heavy atom would put deposition further downhill. No rate or simulation uses it. Against the tabulated enthalpies of 12 reductions of gaseous halides and oxides by H₂, the mean absolute error was 0.46 eV (20% of the mean size) in ωB97M-V, 0.55 (23%) in ωB97M(2) and 0.35 (15%) in CCSD(T). So ωB97M-V missed our pass mark (0.5 eV and 15%). On the 26 reactions by which the slabs' methods were checked, the mean absolute error was 0.72 eV (21% of the mean size) in ωB97M-V, 0.85 (25%) in ωB97M(2) and 0.32 (9.4%) in CCSD(T). On the 3 that burn ligands, the mean absolute error was 1.68 eV (2.7% of the mean size) in ωB97M-V, 1.68 (2.7%) in ωB97M(2) and 0.32 (2.1%) in CCSD(T) (on the 1 that gave a value). No scored case had Rh or Ir.", "enthalpy_at_25_°C_eV": {"CCSD(T)": 7.55, "ωB97M-V": 7.14, "ωB97M(2)": 7.9}}}, "doses": [{"dose": "TiBr4", "sum": "TiBr4(g) + 4 Si* → TiSi2(s) + 2 SiBr2(g)", "steps": [{"step": "TiBr4(g) → TiBr4*", "rev-vdW-DF2": [-3.56, 0.0, 3.6, 3.6, 3.5], "r²SCAN+rVV10": [-3.77, 0.0, 3.6, 3.6, 3.5], "optB88-vdW": [-3.51, 0.0, 3.6, 3.6, 3.5], "RPBE": [-1.71, 0.0, 3.6, 3.6, 3.5]}, {"step": "TiBr4* → TiBr3* + Br*, with no saddle by assumption", "note": "Many starts of TiBr4* fell apart as they relaxed on the learned potential PET-MAD, so the simulation lets it split and rejoin with no saddle, beside any path that has one. DFT didn't test that.", "reaction_energy_eV": {"rev-vdW-DF2": -0.84, "r²SCAN+rVV10": -0.89, "optB88-vdW": -0.96, "RPBE": -1.28}}, {"step": "TiBr3* → TiBr2* + Br*", "rev-vdW-DF2": [-0.2, 0.49, 7.2, 8.1, 8.8], "r²SCAN+rVV10": [-0.15, 0.56, 6.5, 7.5, 8.2], "optB88-vdW": [-0.21, 0.54, 6.6, 7.7, 8.4], "RPBE": [-0.21, 0.62, 5.8, 6.9, 7.7], "bonds_at_the_saddle": "Ti–Br 3.47 Å", "log10_prefactor": 12.4}, {"step": "TiBr2* → TiBr* + Br*", "rev-vdW-DF2": [0.76, 0.95, 2.6, 4.3, 5.6], "r²SCAN+rVV10": [0.83, 1.04, 1.6, 3.5, 4.9], "optB88-vdW": [0.75, 0.96, 2.4, 4.2, 5.5], "RPBE": [0.72, 0.97, 2.3, 4.1, 5.4], "bonds_at_the_saddle": "Ti–Br 3.75 Å", "log10_prefactor": 12.7}, {"step": "TiBr* → Ti* + Br*", "rev-vdW-DF2": [0.63, 0.75, 4.3, 5.7, 6.7], "r²SCAN+rVV10": [0.69, 0.79, 3.9, 5.3, 6.4], "optB88-vdW": [0.61, 0.74, 4.4, 5.8, 6.7], "RPBE": [0.63, 0.76, 4.2, 5.6, 6.6], "bonds_at_the_saddle": "Ti–Br 3.44 Å", "log10_prefactor": 12.3}, {"step": "Br* + Si* → SiBr*", "times": "2", "rev-vdW-DF2": [1.38, 1.52, -3.2, -0.4, 1.6], "r²SCAN+rVV10": [1.57, 1.75, -5.7, -2.4, -0.1], "optB88-vdW": [1.38, 1.51, -3.1, -0.3, 1.7], "RPBE": [1.48, 1.62, -4.3, -1.3, 0.8], "bonds_at_the_saddle": "Si–Br 3.20 Å", "log10_prefactor": 13.0}, {"step": "SiBr* + Br* → SiBr2(g)", "times": "2", "note": "No minimum was found for SiBr2*, whose pieces stand for it.", "rev-vdW-DF2": [3.42, 3.42, -18.8, -12.7, -8.4], "r²SCAN+rVV10": [3.62, 3.62, -21.0, -14.4, -9.9], "optB88-vdW": [3.43, 3.43, -19.0, -12.8, -8.5], "RPBE": [2.43, 2.43, -8.3, -4.0, -1.0], "log10_prefactor": 17.4}, {"step": "Ti* → Ti(s)", "reaction_energy_eV": {"rev-vdW-DF2": -0.28, "r²SCAN+rVV10": -0.21, "optB88-vdW": -0.27, "RPBE": -0.27}}, {"step": "1/2 Ti(s) + Si* → 1/2 TiSi2(s)", "times": "2", "reaction_energy_eV": {"rev-vdW-DF2": -0.21, "r²SCAN+rVV10": -0.22, "optB88-vdW": -0.13, "RPBE": -0.18}}]}, {"dose": "SiH3N(CH3)2", "sum": "4 SiH3N(CH3)2(g) → 4 CH3NCH2(g) + 8 H2(g) + 4 Si*", "steps": [{"step": "SiH3N(CH3)2(g) → SiH3N(CH3)2*", "times": "4", "rev-vdW-DF2": [-1.84, 0.0, 5.0, 4.9, 4.9], "r²SCAN+rVV10": [-1.94, 0.0, 5.0, 4.9, 4.9], "optB88-vdW": [-1.78, 0.0, 5.0, 4.9, 4.9], "RPBE": [-0.63, 0.0, 5.0, 4.9, 4.2]}, {"step": "SiH3N(CH3)2* → SiH2N(CH3)2* + H*", "times": "4", "rev-vdW-DF2": [-0.66, 0.0, 13.0, 13.1, 13.1], "r²SCAN+rVV10": [-0.73, 0.01, 13.0, 13.1, 13.1], "optB88-vdW": [-0.63, 0.01, 13.0, 13.1, 13.1], "RPBE": [-0.65, 0.0, 13.0, 13.1, 13.1], "bonds_at_the_saddle": "Si–H 1.87 Å", "log10_prefactor": 13.1}, {"step": "SiH2N(CH3)2* → N(CH3)2* + SiH2*", "times": "4", "rev-vdW-DF2": [0.05, 0.29, 10.5, 11.0, 11.3], "r²SCAN+rVV10": [0.09, 0.33, 10.0, 10.6, 11.0], "optB88-vdW": [0.03, 0.3, 10.4, 10.9, 11.3], "RPBE": [-0.1, 0.25, 10.9, 11.3, 11.6], "bonds_at_the_saddle": "N–Si 2.43 Å", "log10_prefactor": 13.5}, {"step": "N(CH3)2* → CH3NCH2* + H*", "times": "4", "rev-vdW-DF2": [-0.03, 1.08, 1.3, 3.1, 4.3], "r²SCAN+rVV10": [-0.08, 1.05, 1.7, 3.4, 4.6], "optB88-vdW": [0.04, 1.2, 0.1, 2.1, 3.4], "RPBE": [0.3, 1.47, -2.8, -0.4, 1.4], "bonds_at_the_saddle": "C–H 1.64 Å", "log10_prefactor": 12.6}, {"step": "CH3NCH2* → CH3NCH2(g)", "times": "4", "rev-vdW-DF2": [2.22, 2.22, -4.5, -0.5, 2.2], "r²SCAN+rVV10": [2.39, 2.39, -6.3, -2.0, 0.9], "optB88-vdW": [2.22, 2.22, -4.5, -0.5, 2.2], "RPBE": [1.25, 1.25, 5.9, 8.0, 9.5], "log10_prefactor": 19.0}, {"step": "SiH2* → SiH* + H*", "times": "4", "rev-vdW-DF2": [0.02, 0.31, 10.5, 11.0, 11.4], "r²SCAN+rVV10": [0.13, 0.35, 10.1, 10.7, 11.1], "optB88-vdW": [0.03, 0.34, 10.2, 10.7, 11.2], "RPBE": [0.09, 0.32, 10.4, 10.9, 11.3], "bonds_at_the_saddle": "Si–H 2.15 Å", "log10_prefactor": 13.7}, {"step": "SiH* → Si* + H*", "times": "4", "rev-vdW-DF2": [-0.06, 0.19, 11.5, 11.9, 12.1], "r²SCAN+rVV10": [-0.04, 0.22, 11.2, 11.6, 11.8], "optB88-vdW": [-0.04, 0.22, 11.2, 11.6, 11.8], "RPBE": [-0.04, 0.19, 11.6, 11.9, 12.1], "bonds_at_the_saddle": "Si–H 1.98 Å", "log10_prefactor": 13.5}, {"step": "2 H* → H2*", "times": "8", "rev-vdW-DF2": [0.09, 0.53, 7.7, 8.7, 9.4], "r²SCAN+rVV10": [0.08, 0.51, 8.0, 8.9, 9.5], "optB88-vdW": [0.07, 0.58, 7.2, 8.2, 9.0], "RPBE": [0.02, 0.5, 8.0, 8.9, 9.6], "bonds_at_the_saddle": "H–H 1.12 Å", "log10_prefactor": 13.3}, {"step": "H2* → H2(g)", "times": "8", "rev-vdW-DF2": [0.39, 0.39, 10.4, 10.9, 11.3], "r²SCAN+rVV10": [0.43, 0.43, 9.9, 10.5, 11.0], "optB88-vdW": [0.38, 0.38, 10.4, 11.0, 11.3], "RPBE": [0.17, 0.17, 12.7, 12.8, 12.9], "log10_prefactor": 14.3}]}]}, "competing_reactions": {"fastest_steps_of_each_reactant_and_ligand": {"TiBr4*": [{"step": "TiBr4* → TiBr3* + Br*, with no saddle by assumption", "values": "as above"}, {"step": "TiBr4* → TiBr3* + Br*", "rev-vdW-DF2": [-0.84, 0.26, 9.7, 10.2, 10.6], "r²SCAN+rVV10": [-0.89, 0.33, 9.0, 9.7, 10.1], "optB88-vdW": [-0.96, 0.21, 10.3, 10.7, 11.0], "RPBE": [-1.28, 0.08, 11.6, 11.8, 11.9], "bonds_at_the_saddle": "Ti–Br 3.66 Å", "log10_prefactor": 12.5}, {"step": "TiBr4* + Si* → TiBr3* + SiBr*", "rev-vdW-DF2": [0.54, 1.06, 1.6, 3.5, 4.9], "r²SCAN+rVV10": [0.68, 1.11, 1.1, 3.2, 4.6], "optB88-vdW": [0.42, 1.05, 1.6, 3.6, 5.0], "RPBE": [0.21, 1.08, 1.4, 3.4, 4.8], "bonds_at_the_saddle": "Ti–Br 4.17 Å, Br–Si 2.84 Å", "log10_prefactor": 12.9}, {"step": "TiBr4* → TiBr4(g)", "rev-vdW-DF2": [3.56, 3.56, -19.7, -13.3, -8.8], "r²SCAN+rVV10": [3.77, 3.77, -22.0, -15.2, -10.4], "optB88-vdW": [3.51, 3.51, -19.2, -12.8, -8.4], "RPBE": [1.71, 1.71, 0.0, 3.0, 5.0], "log10_prefactor": 18.0}], "SiH3N(CH3)2*": [{"step": "SiH3N(CH3)2* → SiH2N(CH3)2* + H*", "values": "as above"}, {"step": "SiH3N(CH3)2* → N(CH3)2* + SiH3*", "rev-vdW-DF2": [-0.54, 0.11, 11.7, 11.9, 12.1], "r²SCAN+rVV10": [-0.56, 0.13, 11.5, 11.7, 11.9], "optB88-vdW": [-0.54, 0.06, 12.3, 12.4, 12.5], "RPBE": [-0.73, 0.08, 12.0, 12.2, 12.3], "bonds_at_the_saddle": "N–Si 2.18 Å", "log10_prefactor": 12.9}, {"step": "SiH3N(CH3)2* → SiH3N(CH3)2(g)", "rev-vdW-DF2": [1.84, 1.84, -0.9, 2.4, 4.7], "r²SCAN+rVV10": [1.94, 1.94, -2.0, 1.5, 4.0], "optB88-vdW": [1.78, 1.78, -0.2, 3.0, 5.2], "RPBE": [0.63, 0.63, 12.0, 13.1, 13.1], "log10_prefactor": 18.6}]}, "the_precursor_alone": {"about": "One dose and purge of the precursor on the clean face at 400 °C, in rev-vdW-DF2's simulation.", "gases_given_off_less_taken_up_per_nm2": {"TiBr4(g)": -2.5, "TiBr3(g)": 0.72, "SiBr2(g)": 0.039, "SiBr4(g)": 0.008}, "left_on_each_nm2": {"Si*": 4.4, "TiBr3*": 1.8, "TiBr2*": 0.97, "Br*": 0.38}, "doubt": "For its gases to leave at 400 °C, the model's crowding has to weaken their binding: TiBr3's by at least 1.9 eV. On a real face they may stay, or react in another way.", "one_of_its_routes": "TiBr4(g) → TiBr3* + Br*", "steps": [{"step": "TiBr4(g) → TiBr4*", "values": "as above"}, {"step": "TiBr4* → TiBr3* + Br*, with no saddle by assumption", "values": "as above"}]}, "by_thermodynamics": {"about": "Each reactant's most favourable overall reaction by itself or with the film, whatever its rate, among the calculated solids and this network's gases, by rev-vdW-DF2's free energy at 300 °C.", "TiBr4": "none", "SiH3N(CH3)2": {"reaction": "TiSi2(s) + SiH3N(CH3)2(g) → 2 SiC(s) + TiN(s) + Si(s) + 9/2 H2(g)", "electronic energy, and free energy at 200, 300 and 400 °C with each gas at 1 bar, in eV": {"rev-vdW-DF2": [-2.28, -4.56, -4.89, -5.23], "r²SCAN+rVV10": [-2.39, -4.68, -5.0, -5.34], "optB88-vdW": [-2.63, -4.92, -5.25, -5.58], "RPBE": [-0.94, -3.23, -3.56, -3.9]}, "agreement": "The functionals agree on the sign at 300 °C, where they differ by up to 1.69 eV, or 36% of its mean size."}}, "decomposition_in_the_gas": {"method": "Single points in Gaussian bases in our DFT code, on PBE0-D3(BJ) structures, for the single steps that a search with the learned potential OrbMol-v2 found likeliest. Saddles have transition-state theory's rates, and bonds that break without one a ceiling, from rejoining at every collision. The rates are for 10 Pa of the vapour in 100 Pa of N2, and are forward ones alone, so less is lost where the products rejoin. Surfaces, chains and routes of several steps aren't counted, and can be far faster. Against 5 measured rates of silanes' and aluminium alkyls' eliminations at high pressure, the rates were off by a mean factor of 18.1 in ωB97M-V, 19.8 in PBE0-D3(BJ) and 86.0 in r²SCAN-D4. As free-energy barriers, in ωB97M-V, 8 differences between them of over 0.2 eV (0.68 on average) were 29% off, and 100% had the right sign. So ωB97M-V missed our pass mark (tenfold, with differences under 50% off and 85% right in sign). No transition metal's rate was checked, nor the slowing at low pressure. These rates aren't in the simulation.", "TiBr4": {"fastest_at_400_°C": "TiBr4 → TiBr3 + Br", "doubts": ["Some of these results are doubtful; see the notes after them."], "log10 of a ceiling on the calculated channels' forward rate per second at 200, 300 and 400 °C": {"ωB97M-V": [-13.8, -9.1, -5.9], "PBE0-D3(BJ)": [-16.9, -11.6, -7.9], "r²SCAN-D4": [-20.5, -14.4, -10.3], "ωB97M(2)": [-18.9, -13.2, -9.3], "CCSD(T)": [-18.2, -12.6, -8.8]}, "notes_on_the_results": {"doubts": ["ωB97M-V's energy of TiBr4 → TiBr3 + Br is 44 kJ/mol below CCSD(T)'s 334 (both electronic), so the main value is unsure."]}}, "SiH3N(CH3)2": {"fastest_at_400_°C": "SiH3N(CH3)2 → SiHN(CH3)2 + H2", "log10 of the calculated channels' forward rate per second at 200, 300 and 400 °C": {"ωB97M-V": [-14.8, -9.8, -6.3], "PBE0-D3(BJ)": [-13.4, -8.7, -5.3], "r²SCAN-D4": [-12.9, -8.3, -4.9], "ωB97M(2)": [-15.8, -10.6, -7.0], "CCSD(T)": [-15.0, -10.0, -6.5]}}}}, "simulated_growth": {"about": "Simulated every 25 °C. Growth is the metal's atoms a nm² in the last cycle, and counts from 0.15. It's unlimited, as in chemical vapour deposition, if it's over 30 or if a dose of the precursor by itself still deposits over a quarter as much after 200 to 1,900 s of it, on the shared steps, which lack any traps or routes that this cycle's add. That deposit may then still be changing, by tenfold or more. What one reactant deposits otherwise is named at about that share, and etching is a net loss of the metal. Such rates assume an endless supply of gas. Self-limited growth needn't be saturated, since the cycle may clear the residues that stop a reactant by itself. A window is where growth is self-limited, the metal's share of the deposit is within 9 at.% of the film's, the precursor doesn't go on depositing with its residues, and no foreign solid is named. One is named only if it's favoured at the end of every dose (in unlimited growth, of the precursor's), among the elements and the incomplete set of compounds, nearly all binary, that were calculated. The face also has to hold over one atom a nm² of each of its foreign elements, even if only in whole ligands, so a solid may be favoured within a window too. Of several, the one that gains most for each of its atoms is named, though another may be more stable. All four functionals put every checked deposition from a halide, a carbonyl or RuO4 too far uphill, by about half of its enthalpy's mean size, so a lack of growth, or etching, may be false even where they agree.", "doubt": "Up to 400 °C the film is etched as TiBr3 in only some functionals (400 °C in RPBE), so that may be their error. Near or below the simulated amounts of Si*, DFT's layers rebuild the face or react, so their saturation is unsure, and a real face may go on reacting.", "rev-vdW-DF2": {"outcomes": {"50 to 250 °C": "no growth of TiSi2, with solid SiC favoured", "275 to 300 °C": "no growth of TiSi2, with solid Si3N4 favoured", "325 °C": "no growth of TiSi2, with solid SiC favoured", "350 to 525 °C": "no growth of TiSi2, with solid C favoured", "550 °C": "no growth of TiSi2, with solid C favoured; a dose converts or removes nearly all of the main solid within reach, so the amounts may depend on that assumed depth", "575 to 650 °C": "etching, with solid C favoured; a dose converts or removes nearly all of the main solid within reach, so the amounts may depend on that assumed depth"}, "°C": [100, 150, 200, 250, 300, 350, 400], "Ti in a cycle": [0, 0, 0, 0, 0, 0, 0], "Si in a cycle": [0, 0, 0, 0, 0, 0, 0], "Ti from the precursor alone": [0, 0, 0, 0, 0, -0.16, "etches all within reach"], "still_changing_in_the_last_cycle": "325 °C", "at_400_°C_where_the_cycles_give_no_growth": {"left_on_each_nm2": {"Si*": 14, "C2*": 8.1, "N*": 0.75}, "most_limiting_step": "CH3NCH2* → CH3NCH2(g), in the dose and purge of SiH3N(CH3)2. Its barrier on the bare face is 2.22 eV. Made ten times faster both ways, it raises the growth a few cycles later from 9.3e-05 to 0.00034, the most of 36 tried that pile up no residue. Over the last 20 of 200 more cycles the mean growth is 0.00036 with that haste, and 9.3e-05 without."}}, "r²SCAN+rVV10": {"outcomes": {"50 to 250 °C": "no growth of TiSi2, with solid SiC favoured", "275 to 300 °C": "no growth of TiSi2, with solid Si3N4 favoured", "325 to 350 °C": "no growth of TiSi2, with solid SiC favoured", "375 to 500 °C": "no growth of TiSi2, with solid C favoured", "525 °C": "no growth of TiSi2, with solid C favoured; a dose converts or removes nearly all of the main solid within reach, so the amounts may depend on that assumed depth", "550 to 650 °C": "etching, with solid C favoured; a dose converts or removes nearly all of the main solid within reach, so the amounts may depend on that assumed depth"}, "°C": [100, 150, 200, 250, 300, 350, 400], "Ti in a cycle": [0, 0, 0, 0, 0, 0, 0], "Si in a cycle": [0, 0, 0, 0, 0, 0, 0], "Ti from the precursor alone": [0, 0, 0, 0, 0, -0.1, "etches all within reach"], "still_changing_in_the_last_cycle": "525 to 550 °C", "at_400_°C_where_the_cycles_give_no_growth": {"left_on_each_nm2": {"Si*": 12, "C2*": 8.2, "N*": 2.1}}}, "optB88-vdW": {"outcomes": {"50 to 325 °C": "no growth of TiSi2, with solid SiC favoured", "350 to 475 °C": "no growth of TiSi2, with solid C favoured", "500 °C": "no growth of TiSi2, with solid C favoured; a dose converts or removes nearly all of the main solid within reach, so the amounts may depend on that assumed depth", "525 to 650 °C": "etching, with solid C favoured; a dose converts or removes nearly all of the main solid within reach, so the amounts may depend on that assumed depth"}, "°C": [100, 150, 200, 250, 300, 350, 400], "Ti in a cycle": [0, 0, 0, 0, 0, 0, 0], "Si in a cycle": [0, 0, 0, 0, 0, 0, 0], "Ti from the precursor alone": [0, 0, 0, 0, -0.0057, -0.23, "etches all within reach"], "still_changing_in_the_last_cycle": "325 °C", "at_400_°C_where_the_cycles_give_no_growth": {"left_on_each_nm2": {"Si*": 13, "C2*": 8.1, "N*": 0.79}}}, "RPBE": {"outcomes": {"50 to 75 °C": "no growth of TiSi2", "100 °C": "no growth of TiSi2, with solid SiC favoured", "125 to 275 °C": "no growth of TiSi2", "400 °C": "etching", "425 °C": "etching, with solid C favoured; a dose converts or removes nearly all of the main solid within reach, so the amounts may depend on that assumed depth", "450 to 500 °C": "etching; a dose converts or removes nearly all of the main solid within reach, so the amounts may depend on that assumed depth", "525 to 650 °C": "etching, with solid C favoured; a dose converts or removes nearly all of the main solid within reach, so the amounts may depend on that assumed depth"}, "°C": [100, 150, 200, 250, 300, 350, 400], "Ti in a cycle": [0, 0, 0, 0, 0.15, 1.2, -1.0], "Si in a cycle": [0, 0, 0, 0, 0.31, 2.4, -2.0], "Ti from the precursor alone": [0, 0, 0, -0.015, "etches all within reach", "etches all within reach", "etches all within reach"], "at_275_°C_where_the_cycles_give_no_growth": {"left_on_each_nm2": {"Si*": 14, "TiBr3*": 1.3, "TiBr2*": 1.0, "Br*": 0.62}, "most_limiting_step": "TiBr* → Ti* + Br*, in the dose and purge of SiH3N(CH3)2. Its barrier on the bare face is 0.76 eV. Made ten times faster both ways, it raises the growth a few cycles later from 0.017 to 0.13, the most of 15 tried that pile up no residue. Over the last 20 of 200 more cycles the mean growth is 0.13 with that haste, and 0.017 without. It makes a bare adatom, which real growth may not need."}}, "rev-vdW-DF2, if every adsorbate crowds every other": {"50 to 100 °C": "no growth of TiSi2", "125 to 175 °C": "no growth of TiSi2, with solid SiC favoured", "200 to 400 °C": "no growth of TiSi2", "425 to 525 °C": "self-limited growth", "550 °C": "etching", "575 to 600 °C": "etching; a dose converts or removes nearly all of the main solid within reach, so the amounts may depend on that assumed depth", "625 to 650 °C": "etching, with solid C favoured; a dose converts or removes nearly all of the main solid within reach, so the amounts may depend on that assumed depth"}, "rev-vdW-DF2, if a metal atom can join or leave the film with one halogen, as at a kink": {"50 to 225 °C": "no growth of TiSi2, with solid SiC favoured", "250 to 275 °C": "no growth of TiSi2, with solid Si3N4 favoured", "300 to 325 °C": "no growth of TiSi2, with solid SiC favoured", "350 to 525 °C": "no growth of TiSi2, with solid C favoured", "550 to 650 °C": "etching, with solid C favoured; a dose converts or removes nearly all of the main solid within reach, so the amounts may depend on that assumed depth"}}, "one_simulated_cycle": {"about": "Cycle 100 of rev-vdW-DF2's simulation at 400 °C, on each nm². Only the largest amounts are given.", "doses": [{"dose": "TiBr4", "gases_given_off_less_taken_up": {"TiBr4(g)": -0.96, "TiBr3(g)": 0.96, "SiBr2(g)": 0.48}, "left_after_its_purge": {"Si*": 13, "C2*": 8.1, "N*": 0.75}, "change_in_solids": {}}, {"dose": "SiH3N(CH3)2", "gases_given_off_less_taken_up": {"H2(g)": 0.96, "SiH3N(CH3)2(g)": -0.48, "CH3NCH2(g)": 0.47}, "left_after_its_purge": {"Si*": 14, "C2*": 8.1, "N*": 0.75}, "change_in_solids": {}}]}, "simulated_window_up_to_400_°C": {"rev-vdW-DF2": "none", "r²SCAN+rVV10": "none", "optB88-vdW": "none", "RPBE": "300 to 375 °C", "agreement": "The functionals disagree on whether there is one.", "rev-vdW-DF2, if every adsorbate crowds every other": "none", "rev-vdW-DF2, if a metal atom can join or leave the film with one halogen, as at a kink": "none"}}